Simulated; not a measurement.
{"formula": "Na2OsCl6", "space_group": "R-3", "property": "magnetic ground state among collinear orders", "method": {"name": "r²SCAN+rVV10", "program": "dft", "known_error": "On insulators without a U in our tests, it told rightly whether a magnet has a net moment or is an antiferromagnet in 124 of 135, missed measured ordered moments by 0.4 μB on average, and gave an order to 9 of 22 that really have none. Its competing phases and elements may have used any of our builds. Put on one zero, their energies agreed within 0.13 meV per atom in nine of ten, but about one magnetic run in fifty ended in another state."}, "notes": ["The moments are spins alone, and a site's is that within a sphere whose radius is about 0.4 of its atom's shortest bond. That holds only a third to three quarters of a 4d or 5d ion's spin.", "The values with spin–orbit coupling rest on a further run, with no atom moved and the spins started along c. All the others leave it out.", "Without a U, the gap in r²SCAN+rVV10 of a compound with moments on an open d shell can be several times too narrow.", "The magnetic orders were compared without spin–orbit coupling, which is strong on Os, and can change which is lowest."], "caution": "Some of these results are doubtful; see the notes after them.", "structure": {"cell": {"a": 6.661, "c": 16.498}, "sites": [["Na", "6c", 0, 0, 0.3059], ["Os", "3a", 0, 0, 0], ["Cl", "18f", 0.0447, 0.3075, 0.0819]], "relaxed_in": "r²SCAN+rVV10", "starting_structure": "a calculated one, made by putting other elements into a structure from the Materials Project or the Crystallography Open Database and relaxing it with the learned potential PET-OMat"}, "values": {"magnetic_order": "antiferromagnetic", "kind_of_order_is_decided_in_this_method": true, "net_moment_μB_per_formula_unit": 0.0, "site_moments_μB": {"Os": [1.2, -1.2], "Cl": [0.04, -0.04]}, "with_spin_orbit": {"sizes_of_spin_moments_μB": {"Os": 1.11}}, "without_it_on_the_same_k_points": {"sizes_of_spin_moments_μB": {"Os": 1.2}}, "list_of_orders_from_another_structure_or_filling": [{"order": "the ground state's order (spins opposed in 2/3 of the Os–Os pairs at 6.65 Å and 2/3 at 6.68 Å)", "energy_meV_per_magnetic_atom": -70}, {"order": "spins opposed in 2/3 of the Os–Os pairs at 6.65 Å and 1/3 at 6.68 Å", "energy_meV_per_magnetic_atom": -70}, {"order": "spins opposed in 2/3 of the Os–Os pairs at 6.65 Å and half at 6.68 Å", "energy_meV_per_magnetic_atom": -68}, {"order": "parallel spins", "energy_meV_per_magnetic_atom": 0}]}, "ground_state": {"method": "r²SCAN+rVV10", "program": "dft", "energy_above_hull_meV_per_atom": 18}, "notes_on_the_results": {"notes": ["By their coarse meshes of k-points, the list's energies can be several meV off.", "The crystal lies 18 meV per atom above another structure of this formula, one from Alexandria in space group P2_1/c.", "Spins are opposed in 2/3 of the Os–Os pairs at 6.66 Å and in 2/3 at 6.71 Å. The spins form alternating (012) layers, 4.7 Å apart. With its spins parallel, the net moment is 2.00 μB per formula unit, which counts the spin outside the spheres too.", "This is the lowest state found from 12 collinear starts. The list's distances and energies, per Os, are from rougher runs with fewer k-points, on the structure to which parallel spins first relaxed. With the two compared states relaxed and with the full k-points, this state lies 6.7 meV per Os below parallel spins. The list leaves out further states, from +10.2 up. In the list, the state at 0 is a metal.", "The starting structure's symmetry leaves electrons in a partly filled degenerate level, which this order's lower symmetry splits. Parallel spins weren't found with the same distortion, so the small difference between the two may hold more than a coupling of the spins.", "In its magnetic order, a distortion strains the crystal by up to 0.9% and shifts atoms by up to 0.02 Å, which is averaged out in the structure that is given.", "The list is from before parallel spins gained 71 meV per Os, so its differences hold much of that gain, and aren't couplings of the spins.", "By the formula's charges, its Os has four 5d electrons, and in an octahedron spin–orbit coupling usually leaves such an ion with no moment (J = 0). So the real crystal may well have no moments on Os, and no order of them. In our tests K₂OsBr₆ and Ba₂YIrO₆ kept their moments even with the coupling, though both are really non-magnetic (Warzanowski et al., doi:10.1103/PhysRevB.108.125120, 2023; and Hammerath et al., arXiv:1707.06027, 2017)."]}}